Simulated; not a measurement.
{"formula": "TlPrMo2O8", "space_group": "Pbcn", "property": "effective masses", "method": {"name": "r²SCAN without spin–orbit coupling or phonons, as the bare bands' conductivity masses, averaged over each edge's carriers at 300 K", "program": "Our DFT code and BoltzTraP2 26.3.1"}, "notes": ["A carrier's mass is the harmonic mean over directions.", "The distance to the next band is the least at one k-point, among the states within 0.1 eV of the edge.", "Spin–orbit coupling on its heavy atoms can change the masses markedly.", "Real 4f levels, which are left out, can lie within the gap, and then take the place of a band edge.", "Values are capped at 50 mₑ. A heavier mass is only rough, and the interpolation's noise can make it far too light.", "Coordinates of k are in the reciprocal axes of the conventional cell.", "The remaining notes are on the crystal's structure and ground state.", "Pr is calculated as trivalent, with its 4f electrons held in the core, so their moment and levels are left out. Its PAW file is pslibrary's, regenerated with an added f projector that was set by agreement with VASP.", "Pr's filled 4f level can really lie above the anions' bands, and narrow the gap greatly.", "The gap in r²SCAN is usually too narrow, unless a real 4f level lies inside it.", "The ground state's values with spin–orbit coupling are our DFT code's without it, plus the changes that VASP finds in r²SCAN, since our DFT code can't add it with our PAW files that hold 4f electrons in the core."], "caution": "Some of these results are doubtful; see the notes after them.", "values": {"electron_mass_mₑ": 2.0, "electron_masses_by_direction_mₑ": {"along a": 1.8, "along c": 1.9, "along b": 2.5}, "electron_density_of_states_mass_mₑ": 1.8, "effective_density_of_conduction_states_at_300_K_per_cm3": 6.2e+19, "conduction_bottom_at": "Γ", "distance_to_the_next_conduction_band_eV": 0.0, "hole_mass_mₑ": 4.2, "hole_masses_by_direction_mₑ": {"along a": 2.2, "along c": 4.2, "along b": "over 50"}, "hole_density_of_states_mass_mₑ": 7.0, "effective_density_of_valence_states_at_300_K_per_cm3": 4.6e+20, "valence_top_at": "near k = (0.38, 0.08, 0)", "distance_to_the_next_valence_band_eV": 0.0}, "structure": {"cell": {"a": 5.204, "b": 18.63, "c": 8.302}, "sites": [["Tl", "4c", 0, 0.2323, 0.25], ["Pr", "4c", 0, 0.9915, 0.25], ["Mo", "8d", 0.0167, 0.3966, 0.5209], ["O", "8d", 0.1096, 0.3109, 0.9702], ["O", "8d", 0.2148, 0.3977, 0.3486], ["O", "8d", 0.2338, 0.407, 0.6866], ["O", "8d", 0.2447, 0.4618, 0.001]], "relaxed_in": "r²SCAN", "starting_structure": "a calculated one from the Materials Project"}, "ground_state": {"method": "r²SCAN", "program": "our DFT code", "energy_above_hull_meV_per_atom": 0, "magnetic_order_without_4f_moments": "none"}, "notes_on_the_results": {"notes": ["Holes, whose edge lies at a point near k = (0.38, 0.08, 0): 2.16 mₑ along a, 4.15 along c and 86 along b, with a harmonic mean of 4.19. Their density-of-states mass, with all bands and valleys, is 6.96 mₑ. At the edge's own wavevector, the next band lies 0.02 eV lower. Among the states within 0.1 eV of the edge, that vertical distance falls to zero."], "on_the_method": {"known_error": "We have no test on bands as narrow as its holes', whose masses depend strongly on the functional, and whose real carriers often hop as small polarons."}}, "run_times": {"this_property": ["Our DFT code, r²SCAN single point with band energies, 6 runs (48 atoms, 12 k-points): from 17 s (bands at 24 k-points) to 2.4 min (bands at 320 k-points) on 16 vCPUs (AMD EPYC), summing to 8.3 min.", "Our DFT code, r²SCAN single point with band energies (48 atoms, 12 k-points, bands at 1 k-point): 23 s on 4 vCPUs (AMD EPYC).", "BoltzTraP2, band interpolation and Boltzmann transport (48 atoms, 19 bands, 401 irreducible k-points): 16 s on 4 vCPUs (AMD EPYC).", "Together these used 2.3 vCPU-hours."]}}